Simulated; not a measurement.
{"formula": "Rb2LiFeF6", "space_group": "R-3m", "property": "dielectric response", "method": {"name": "r²SCAN+U (U = 2.5 eV on Fe) finite displacements for the vibrations and the Born charges, by forces and Berry phases, and HSE06 perturbation theory for the electronic permittivity, at 0 K, in its magnetic order", "program": "dft", "known_error": "In our tests of this method on magnetic insulators in which HSE06 gave a value, most of them with a U, the electronic permittivity was typically 5% from the measured one (12 crystals, whose mean errors reached 10%), and the static one typically 7% (15, many measured at room temperature, whose mean errors reached 21%)."}, "notes": ["Perturbation theory here doesn't take r²SCAN with spin, so the electronic permittivity is HSE06's, on the same structure.", "The indices and the reflectance, at normal incidence, hold well below the gap and above the vibrations, and the polarisability is by Clausius and Mossotti's relation. A single permittivity is a mean over directions, and the single index and the reflectance follow from the mean electronic permittivity. The principal indices are listed lowest first, and the birefringence is their spread.", "Tensors have x along a and y in the plane of a and b, and a Born tensor is that of the atom at its site's listed position, with a row for each direction of the field. An element's sites are numbered in the structure's order.", "The listed frequencies are harmonic, at Γ and transverse, with each degenerate set given once. Stability away from Γ wasn't calculated.", "The remaining notes are on the crystal's structure and ground state.", "In our tests on five chlorides and bromides, the gap in r²SCAN with a U was up to 1.5 eV too narrow. We have tested no fluoride, whose gap may be several eV too narrow.", "r²SCAN+U can choose the wrong magnetic order, or give one to a crystal that really has none."], "caution": "The crystal's structure or ground state is in some doubt; see the notes after the results.", "structure": {"cell": {"a": 5.869, "c": 28.662}, "sites": [["Rb", "6c", 0, 0, 0.1273], ["Rb", "6c", 0, 0, 0.2836], ["Li", "6c", 0, 0, 0.4038], ["Fe", "3a", 0, 0, 0], ["Fe", "3b", 0, 0, 0.5], ["F", "18h", 0.1502, 0.8498, 0.4585], ["F", "18h", 0.1587, 0.8413, 0.0386]], "relaxed_in": "r²SCAN+U (U = 2.5 eV on Fe)", "starting_structure": "a calculated one from the Materials Project"}, "values": {"static_permittivity": 7.91, "electronic_permittivity": 2.22, "ionic_permittivity": 5.7, "refractive_index": 1.49, "principal_refractive_indices": [1.488, 1.488, 1.49], "birefringence": 0.003, "reflectance_below_the_gap": 0.039, "electronic_polarisability_Å3_per_formula_unit": 9.81, "static_permittivity_tensor": [[7.57, 0, 0], [0, 7.57, 0], [0, 0, 8.59]], "electronic_permittivity_tensor": [[2.21, 0, 0], [0, 2.21, 0], [0, 0, 2.22]], "born_charges_e": [{"site": "Rb1", "mean": 1.23, "tensor": [[1.25, 0, 0], [0, 1.25, 0], [0, 0, 1.19]]}, {"site": "Rb2", "mean": 1.28, "tensor": [[1.29, 0, 0], [0, 1.29, 0], [0, 0, 1.26]]}, {"site": "Li", "mean": 1.18, "tensor": [[1.12, 0, 0], [0, 1.12, 0], [0, 0, 1.28]]}, {"site": "Fe1", "mean": 3.18, "tensor": [[3.2, 0, 0], [0, 3.2, 0], [0, 0, 3.14]]}, {"site": "Fe2", "mean": 3.12, "tensor": [[3.07, 0, 0], [0, 3.07, 0], [0, 0, 3.21]]}, {"site": "F1", "mean": -1.13, "tensor": [[-1.21, 0.17, 0.33], [0.17, -1.01, -0.19], [0.27, -0.16, -1.18]]}, {"site": "F2", "mean": -1.15, "tensor": [[-1.29, 0.24, -0.32], [0.24, -1.02, 0.19], [-0.32, 0.18, -1.12]]}], "infrared_active_frequencies_cm-1": [56, 88, 104, 113, 120, 152, 170, 185, 227, 247, 266, 279, 306, 375, 436, 470, 475, 550], "permittivity_that_each_adds": [0.24, 0.0, 0.86, 0.14, 1.82, 0.0, 0.01, 0.02, 1.04, 0.03, 0.5, 0.0, 0.33, 0.1, 0.33, 0.11, 0.15, 0.01], "other_optical_frequencies_cm-1": [75, 85, 85, 92, 102, 111, 116, 136, 157, 190, 237, 248, 261, 279, 302, 356, 378, 393, 513, 532], "highest_polar_longitudinal_frequency_cm-1": 563}, "ground_state": {"method": "r²SCAN+U", "program": "dft", "energy_above_hull_meV_per_atom": 0, "magnetic_order": "ferrimagnetic", "kind_of_order_is_decided_in_this_method": false}, "notes_on_the_results": {"notes": ["Of the 5.70 that the ions add to the mean permittivity, 1.82 comes from the vibration at 120 cm⁻¹ (kinetic energy 48% Rb, 39% F and 13% Fe), 1.04 from that at 227 cm⁻¹ (45% F, 33% Li and 22% Fe) and 0.86 from that at 104 cm⁻¹ (51% Rb, 34% F and 14% Fe). The lowest vibration that adds 0.1 or more is at 56 cm⁻¹ (40% Rb, 36% F and 21% Fe), and adds 0.24. The polar vibrations' mean frequency, weighted by what each adds and taken over inverse squares, is 131 cm⁻¹.", "The lowest optical vibration's kinetic energy is 40% Rb, 36% F and 21% Fe, and the highest one's 57% F and 39% Fe.", "The structure's symmetry forbids piezoelectricity.", "For comparison, the crystal was relaxed again and calculated wholly in PBEsol, with a U of 3.5 eV on Fe. Its volume there is the same. Its gap on the k-mesh is then 2.76 eV. That gives a mean electronic permittivity of 2.42 and a static one of 9.29, with the lowest vibration at 52 cm⁻¹. That relaxation, and any run in PBEsol with phonons or Berry phases, count in this record's times, but not in its values.", "The remaining notes are on the crystal's structure and ground state.", "The magnetic order is undecided, since the lowest states are too close to rank with confidence. Its opposed Fe moments are equal, as in an antiferromagnet, and it counts as ferrimagnetic only because no symmetry relates their sites."]}, "run_times": {"this_property": ["r²SCAN+U finite-difference Γ-point phonons with their ground state (20 atoms, 32 k-points, spin-polarised): 3.0 min on 16 vCPUs (Intel Xeon).", "r²SCAN+U single point with Berry-phase polarisation (20 atoms, 4×4×4 k-mesh, spin-polarised): 25 s on 4 vCPUs (Intel Xeon).", "r²SCAN+U single point with Berry-phase polarisation, 16 runs (20 atoms, 4×4×4 k-mesh, spin-polarised): 10 to 32 s each on 16 vCPUs, summing to 5.5 min.", "HSE06 single point (20 atoms, 16 k-points, spin-polarised): 30 s on 16 vCPUs (Intel Xeon).", "HSE06 DFPT permittivity and Born charges with their ground state (20 atoms, 16 k-points, further k-points of its own for the field's response, spin-polarised): 4.8 min on 32 vCPUs (Intel Xeon).", "PBEsol+U single point, 2 runs (20 atoms, spin-polarised): 14 s (32 k-points) and 23 s (196 k-points) on 4 vCPUs (Intel Xeon 6975P-C).", "PBEsol+U relaxation (20 atoms, 32 k-points, spin-polarised, 4 steps): 17 s on 4 vCPUs (Intel Xeon 6975P-C).", "PBEsol+U single point with band energies, 2 runs (20 atoms, 196 k-points, spin-polarised): 23 s (bands at 20 k-points) and 52 s (bands at 41 k-points) on 4 vCPUs (Intel Xeon 6975P-C).", "PBEsol+U DFPT Γ-point phonons, permittivity and Born charges with their ground state (20 atoms, 64 k-points, further k-points of its own for the field's response, spin-polarised): 1.8 min on 16 vCPUs (Intel Xeon).", "Together these used 5.6 vCPU-hours."]}}